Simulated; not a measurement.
{"material": "Ge/Hg₀.₄₃₇₅Zn₀.₅₆₂₅S on GaAs(110)", "family": "junctions between semiconductors of different families", "design": {"substrate": "GaAs", "face": "110", "first": "Ge", "second": "Hg0.4375Zn0.5625S"}, "junction": "Ge/Hg₀.₄₃₇₅Zn₀.₅₆₂₅S on GaAs(110)", "substrate": "GaAs", "face": "110", "method": "VASP. Each layer is strained to the substrate's lattice and relaxed in r²SCAN+rVV10. Its band edges are HSE06's, plus the shift that spin–orbit coupling gives the valence edge in r²SCAN. A superlattice of the two, relaxed in r²SCAN, lines them up. An alloy's conduction edge is the centre of its lowest unfolded valley. Its valence edge comes from the centre of its cell's three top levels, split again by the standard three-band formula, with its parents' calculated splitting under this strain and the cell's own strength of spin–orbit coupling.", "check_against_measurements": {"summary": "Against 14 measured junctions between families, the barrier for holes missed by 0.38 eV on average and by up to 0.75. Ten have germanium or its tin alloy as one side, six of them from one laboratory, and all ten steps came out too large in size. Only two join a III–V to a II–VI, and both came out about 0.2 eV too small. The other two, with silicon and copper chloride, came out 0.6 eV too small, and silicon-rich layers were left out of these rules after that was seen. Ten were measured on (001), where the offset depends on the interface's make-up, and all were calculated on (110). Barriers for electrons missed by 0.34 on average, their changes were no better than predicting none, and the gaps weren't scored.", "properties": {"barrier for holes": {"bar": "missed, with values 0.38 eV off on average against a bar of 0.34, though its error in a change is 0.17 where predicting no change has 0.49", "least_change_taken_as_resolved": "0.65 eV"}}, "failed": {"barrier for electrons": "an error in a change of 0.34 eV, against a bar of 0.17 and 0.33 for predicting no change"}}, "limits": "The atoms are at rest and the interfaces abrupt. Each layer is taken as coherent and uniform, whether or not it could be grown so. This method's gaps are mostly too small, by up to about 0.3 eV in cubic III–V compounds, 0.5 in cubic II–VI ones and 0.9 in ZnO, so it can close a narrow gap that is really open. Real interfaces between families mix and dope each other, which is left out. Against the centre of the top levels in cells of 256 atoms, in r²SCAN without spin–orbit coupling, an alloy's valence edge was mostly within 0.04 eV, but up to 0.12 too low in alloys of very unlike anions, whose highest, partly localised level lay up to 0.18 above it. The small cell also mixes the valleys, so the conduction edge can lie 0.3 eV above the cell's lowest level, and is then uncertain by about 0.1.", "definition": "A barrier is the step in energy that a carrier meets in passing from the first layer into the second, as the mean of the superlattice's two interfaces. For electrons it is the second layer's conduction edge less the first's, and for holes the first layer's valence edge less the second's.", "barriers_eV": {"HSE06": {"electrons": -0.538, "holes": 1.433}, "HSE06 with spin–orbit coupling": {"electrons": -0.538, "holes": 1.521}}, "alignment_as_calculated": "of type II, with electrons in the second layer and holes in the first, whose edges lie 0.17 eV apart (within the method's error of touching), though its smaller barrier is near enough to zero for the method's error to change the type", "first_layer": {"material": "Ge", "cell": "four atoms", "unstrained_a_by_Vegards_law_A": 5.65, "mean_strain_in_plane_percent": 0.02, "strain_along_growth_axis_percent": 0.04, "mean_tensile_stress_in_plane_GPa": -0.0, "mean_bond_lengths_A": {"Ge–Ge": 2.447}, "band_gap_eV": {"HSE06": 0.806, "HSE06 with spin–orbit coupling": 0.711}, "HSE06_valleys_above_conduction_edge_eV": {"L": [0.0, 0.0, -0.0, -0.0], "Γ": [0.08], "Δ": [0.24, 0.24, 0.24], "X": [0.44, 0.44, 0.44]}, "r2SCAN_splitting_of_top_two_valence_bands_eV": 0.002, "structure_before_relaxing": {"cell_A": [[3.996, 0.0, 0.0], [0.0, 5.651, 0.0], [0.0, 0.0, 3.995]], "symbols": ["Ge", "Ge", "Ge", "Ge"], "positions_A": [[0.0, 0.0, 0.999], [0.0, 1.413, 2.996], [1.998, 2.826, 2.996], [1.998, 4.238, 0.999]]}, "structure_after_relaxing": {"cell_A": [[3.996, 0.0, 0.0], [0.0, 5.651, 0.0], [0.0, 0.0, 3.997]], "symbols": ["Ge", "Ge", "Ge", "Ge"], "positions_A": [[0.0, 0.0, 0.999], [-0.0, 1.413, 2.998], [1.998, 2.826, 2.998], [1.998, 4.238, 0.999]]}}, "second_layer": {"material": "Hg0.4375Zn0.5625S", "cell": "one special quasirandom structure of 32 atoms", "unstrained_a_by_Vegards_law_A": 5.607, "mean_strain_in_plane_percent": 0.78, "strain_along_growth_axis_percent": -0.96, "mean_tensile_stress_in_plane_GPa": 1.2, "mean_bond_lengths_A": {"Hg–S": 2.552, "Zn–S": 2.351}, "band_gap_eV": {"HSE06": 1.701, "HSE06 with spin–orbit coupling": 1.693}, "HSE06_valleys_above_conduction_edge_eV": {"Γ": [0.0], "L": [1.52, 1.52, 1.63, 1.6], "X": [2.4, 2.4, 2.32], "Δ": [2.47, 2.48, 2.35]}, "splitting_of_top_two_valence_bands_from_its_parents_under_this_strain_eV": 0.049, "small_cells_own_highest_level_above_the_valence_edge_eV": 0.032, "structure_before_relaxing": {"cell_A": [[7.992, 0.0, 0.0], [0.0, 11.302, 0.0], [0.0, 0.0, 7.892]], "symbols": ["Hg", "S", "Hg", "S", "Zn", "S", "Zn", "S", "Hg", "S", "Hg", "S", "Zn", "S", "Hg", "S", "Hg", "S", "Zn", "S", "Zn", "S", "Zn", "S", "Zn", "S", "Hg", "S", "Zn", "S", "Zn", "S"], "positions_A": [[0.0, 0.0, 0.987], [0.0, 1.413, 2.96], [1.998, 2.826, 2.96], [1.998, 4.238, 0.987], [0.0, 0.0, 4.933], [0.0, 1.413, 6.906], [1.998, 2.826, 6.906], [1.998, 4.238, 4.933], [0.0, 5.651, 0.987], [0.0, 7.064, 2.96], [1.998, 8.476, 2.96], [1.998, 9.889, 0.987], [0.0, 5.651, 4.933], [0.0, 7.064, 6.906], [1.998, 8.476, 6.906], [1.998, 9.889, 4.933], [3.996, 0.0, 0.987], [3.996, 1.413, 2.96], [5.994, 2.826, 2.96], [5.994, 4.238, 0.987], [3.996, 0.0, 4.933], [3.996, 1.413, 6.906], [5.994, 2.826, 6.906], [5.994, 4.238, 4.933], [3.996, 5.651, 0.987], [3.996, 7.064, 2.96], [5.994, 8.476, 2.96], [5.994, 9.889, 0.987], [3.996, 5.651, 4.933], [3.996, 7.064, 6.906], [5.994, 8.476, 6.906], [5.994, 9.889, 4.933]]}, "structure_after_relaxing": {"cell_A": [[7.992, 0.0, 0.0], [0.0, 11.302, 0.0], [0.0, 0.0, 7.854]], "symbols": ["Hg", "S", "Hg", "S", "Zn", "S", "Zn", "S", "Hg", "S", "Hg", "S", "Zn", "S", "Hg", "S", "Hg", "S", "Zn", "S", "Zn", "S", "Zn", "S", "Zn", "S", "Hg", "S", "Zn", "S", "Zn", "S"], "positions_A": [[-0.049, 0.077, 0.914], [-0.15, 1.458, 3.06], [2.002, 2.832, 3.003], [2.119, 4.211, 0.851], [-0.037, 0.084, 4.953], [-0.003, 1.62, 6.743], [2.016, 2.867, 6.805], [1.994, 4.384, 5.04], [-0.053, 5.564, 0.924], [0.002, 6.919, 3.068], [2.052, 8.428, 3.064], [2.003, 9.892, 0.989], [-0.039, 5.564, 4.935], [-0.135, 7.062, 6.715], [2.052, 8.367, 6.806], [1.998, 10.174, 4.938], [4.044, 0.096, 0.909], [4.135, 1.429, 3.071], [5.97, 2.859, 3.009], [5.865, 4.069, 0.983], [4.024, 0.062, 4.949], [3.996, 1.59, 6.718], [5.975, 2.869, 6.814], [5.995, 4.245, 4.908], [4.036, 5.552, 0.943], [4.01, 6.794, 2.947], [5.963, 8.47, 3.063], [5.986, 9.739, 0.863], [4.033, 5.565, 4.934], [4.15, 6.928, 6.855], [5.97, 8.428, 6.811], [5.98, 10.031, 5.075]]}}, "superlattice_before_relaxing": {"cell_A": [[7.992, 0.0, 0.0], [0.0, 11.302, 0.0], [0.0, 0.0, 31.695]], "symbols": ["Ge", "Ge", "Ge", "Ge", "Ge", "Ge", "Ge", "Ge", "Ge", "Ge", "Ge", "Ge", "Ge", "Ge", "Ge", "Ge", "Ge", "Ge", "Ge", "Ge", "Ge", "Ge", "Ge", "Ge", "Ge", "Ge", "Ge", "Ge", "Ge", "Ge", "Ge", "Ge", "Ge", "Ge", "Ge", "Ge", "Ge", "Ge", "Ge", "Ge", "Ge", "Ge", "Ge", "Ge", "Ge", "Ge", "Ge", "Ge", "Ge", "Ge", "Ge", "Ge", "Ge", "Ge", "Ge", "Ge", "Ge", "Ge", "Ge", "Ge", "Ge", "Ge", "Ge", "Ge", "Hg", "S", "Hg", "S", "Zn", "S", "Zn", "S", "Hg", "S", "Hg", "S", "Zn", "S", "Hg", "S", "Hg", "S", "Zn", "S", "Zn", "S", "Zn", "S", "Zn", "S", "Hg", "S", "Zn", "S", "Zn", "S", "Hg", "S", "Hg", "S", "Zn", "S", "Zn", "S", "Hg", "S", "Hg", "S", "Zn", "S", "Hg", "S", "Hg", "S", "Zn", "S", "Zn", "S", "Zn", "S", "Zn", "S", "Hg", "S", "Zn", "S", "Zn", "S"], "positions_A": [[0.0, 0.0, 0.999], [0.0, 1.413, 2.998], [1.998, 2.826, 2.998], [1.998, 4.238, 0.999], [0.0, 0.0, 4.996], [0.0, 1.413, 6.994], [1.998, 2.826, 6.994], [1.998, 4.238, 4.996], [0.0, 0.0, 8.993], [0.0, 1.413, 10.991], [1.998, 2.826, 10.991], [1.998, 4.238, 8.993], [0.0, 0.0, 12.99], [0.0, 1.413, 14.988], [1.998, 2.826, 14.988], [1.998, 4.238, 12.99], [0.0, 5.651, 0.999], [0.0, 7.064, 2.998], [1.998, 8.477, 2.998], [1.998, 9.889, 0.999], [0.0, 5.651, 4.996], [0.0, 7.064, 6.994], [1.998, 8.477, 6.994], [1.998, 9.889, 4.996], [0.0, 5.651, 8.993], [0.0, 7.064, 10.991], [1.998, 8.477, 10.991], [1.998, 9.889, 8.993], [0.0, 5.651, 12.99], [0.0, 7.064, 14.988], [1.998, 8.477, 14.988], [1.998, 9.889, 12.99], [3.996, 0.0, 0.999], [3.996, 1.413, 2.998], [5.994, 2.826, 2.998], [5.994, 4.238, 0.999], [3.996, 0.0, 4.996], [3.996, 1.413, 6.994], [5.994, 2.826, 6.994], [5.994, 4.238, 4.996], [3.996, 0.0, 8.993], [3.996, 1.413, 10.991], [5.994, 2.826, 10.991], [5.994, 4.238, 8.993], [3.996, 0.0, 12.99], [3.996, 1.413, 14.988], [5.994, 2.826, 14.988], [5.994, 4.238, 12.99], [3.996, 5.651, 0.999], [3.996, 7.064, 2.998], [5.994, 8.477, 2.998], [5.994, 9.889, 0.999], [3.996, 5.651, 4.996], [3.996, 7.064, 6.994], [5.994, 8.477, 6.994], [5.994, 9.889, 4.996], [3.996, 5.651, 8.993], [3.996, 7.064, 10.991], [5.994, 8.477, 10.991], [5.994, 9.889, 8.993], [3.996, 5.651, 12.99], [3.996, 7.064, 14.988], [5.994, 8.477, 14.988], [5.994, 9.889, 12.99], [7.943, 0.077, 16.901], [7.841, 1.458, 19.047], [2.002, 2.832, 18.99], [2.119, 4.211, 16.838], [7.954, 0.084, 20.94], [7.989, 1.62, 22.731], [2.016, 2.867, 22.792], [1.994, 4.384, 21.028], [7.939, 5.564, 16.911], [0.002, 6.919, 19.056], [2.052, 8.428, 19.052], [2.003, 9.892, 16.976], [7.953, 5.564, 20.922], [7.856, 7.062, 22.703], [2.052, 8.367, 22.793], [1.998, 10.174, 20.926], [4.044, 0.096, 16.897], [4.135, 1.429, 19.058], [5.97, 2.859, 18.997], [5.865, 4.069, 16.971], [4.024, 0.062, 20.937], [3.996, 1.59, 22.705], [5.975, 2.869, 22.801], [5.995, 4.245, 20.896], [4.036, 5.552, 16.931], [4.01, 6.794, 18.934], [5.963, 8.47, 19.051], [5.986, 9.739, 16.851], [4.033, 5.565, 20.922], [4.15, 6.928, 22.843], [5.97, 8.428, 22.798], [5.98, 10.031, 21.062], [7.943, 0.077, 24.755], [7.841, 1.458, 26.901], [2.002, 2.832, 26.844], [2.119, 4.211, 24.692], [7.954, 0.084, 28.794], [7.989, 1.62, 30.584], [2.016, 2.867, 30.646], [1.994, 4.384, 28.881], [7.939, 5.564, 24.765], [0.002, 6.919, 26.909], [2.052, 8.428, 26.905], [2.003, 9.892, 24.83], [7.953, 5.564, 28.776], [7.856, 7.062, 30.556], [2.052, 8.367, 30.647], [1.998, 10.174, 28.779], [4.044, 0.096, 24.75], [4.135, 1.429, 26.912], [5.97, 2.859, 26.85], [5.865, 4.069, 24.824], [4.024, 0.062, 28.79], [3.996, 1.59, 30.559], [5.975, 2.869, 30.655], [5.995, 4.245, 28.749], [4.036, 5.552, 24.784], [4.01, 6.794, 26.788], [5.963, 8.47, 26.904], [5.986, 9.739, 24.704], [4.033, 5.565, 28.775], [4.15, 6.928, 30.696], [5.97, 8.428, 30.652], [5.98, 10.031, 28.916]]}, "superlattice_after_relaxing": {"cell_A": [[7.992, 0.0, 0.0], [0.0, 11.302, 0.0], [0.0, 0.0, 31.695]], "symbols": ["Ge", "Ge", "Ge", "Ge", "Ge", "Ge", "Ge", "Ge", "Ge", "Ge", "Ge", "Ge", "Ge", "Ge", "Ge", "Ge", "Ge", "Ge", "Ge", "Ge", "Ge", "Ge", "Ge", "Ge", "Ge", "Ge", "Ge", "Ge", "Ge", "Ge", "Ge", "Ge", "Ge", "Ge", "Ge", "Ge", "Ge", "Ge", "Ge", "Ge", "Ge", "Ge", "Ge", "Ge", "Ge", "Ge", "Ge", "Ge", "Ge", "Ge", "Ge", "Ge", "Ge", "Ge", "Ge", "Ge", "Ge", "Ge", "Ge", "Ge", "Ge", "Ge", "Ge", "Ge", "Hg", "S", "Hg", "S", "Zn", "S", "Zn", "S", "Hg", "S", "Hg", "S", "Zn", "S", "Hg", "S", "Hg", "S", "Zn", "S", "Zn", "S", "Zn", "S", "Zn", "S", "Hg", "S", "Zn", "S", "Zn", "S", "Hg", "S", "Hg", "S", "Zn", "S", "Zn", "S", "Hg", "S", "Hg", "S", "Zn", "S", "Hg", "S", "Hg", "S", "Zn", "S", "Zn", "S", "Zn", "S", "Zn", "S", "Hg", "S", "Zn", "S", "Zn", "S"], "positions_A": [[-0.063, 0.138, 1.021], [-0.009, 1.657, 2.957], [2.001, 3.063, 2.974], [1.995, 4.32, 0.89], [0.006, 0.206, 4.939], [0.008, 1.638, 6.928], [2.006, 3.049, 6.971], [2.003, 4.454, 4.976], [0.007, 0.223, 8.92], [0.008, 1.617, 10.922], [2.002, 3.038, 10.965], [2.004, 4.46, 8.97], [0.01, 0.216, 12.922], [0.014, 1.662, 14.875], [2.025, 3.022, 14.881], [2.016, 4.506, 12.932], [-0.024, 5.711, 1.002], [-0.01, 7.281, 2.909], [2.0, 8.683, 3.031], [1.996, 10.14, 1.094], [0.009, 5.873, 4.922], [0.007, 7.283, 6.924], [2.005, 8.689, 7.008], [2.002, 10.091, 5.018], [0.006, 5.869, 8.913], [0.007, 7.298, 10.888], [2.004, 8.708, 10.987], [2.006, 10.119, 8.987], [0.007, 5.886, 12.861], [0.006, 7.285, 14.827], [2.073, 8.563, 14.944], [2.019, 10.107, 13.009], [4.055, 0.138, 1.029], [4.008, 1.656, 2.96], [5.994, 3.07, 3.009], [5.994, 4.274, 0.901], [3.997, 0.205, 4.936], [4.002, 1.636, 6.922], [5.999, 3.049, 6.981], [5.998, 4.473, 4.995], [4.006, 0.222, 8.91], [4.004, 1.639, 10.889], [6.007, 3.038, 10.996], [6.004, 4.454, 8.988], [4.0, 0.224, 12.859], [3.997, 1.619, 14.828], [5.981, 3.004, 14.932], [5.989, 4.506, 12.976], [4.017, 5.712, 0.978], [4.008, 7.28, 2.9], [5.995, 8.712, 2.977], [5.991, 9.938, 0.872], [3.996, 5.874, 4.925], [4.001, 7.277, 6.941], [5.999, 8.689, 6.978], [5.997, 10.099, 4.984], [4.006, 5.87, 8.948], [4.006, 7.304, 10.935], [6.005, 8.712, 10.976], [6.003, 10.114, 8.968], [4.003, 5.92, 12.941], [4.014, 7.069, 15.093], [5.94, 8.567, 14.922], [5.987, 10.118, 12.997], [7.976, 0.07, 16.77], [7.83, 1.2, 19.12], [1.985, 2.542, 19.021], [2.09, 4.098, 16.908], [7.946, -0.152, 21.008], [7.988, 1.376, 22.8], [2.012, 2.631, 22.826], [1.991, 4.131, 21.053], [7.914, 5.729, 16.751], [-0.005, 6.654, 19.156], [2.017, 8.169, 19.051], [1.999, 9.667, 16.951], [7.947, 5.311, 21.016], [7.85, 6.826, 22.782], [2.038, 8.157, 22.792], [1.991, 9.937, 20.911], [4.011, 0.084, 16.769], [4.128, 1.183, 19.116], [5.968, 2.592, 19.047], [5.893, 3.98, 17.05], [4.02, -0.17, 20.992], [3.985, 1.339, 22.777], [5.969, 2.615, 22.835], [5.985, 3.999, 20.939], [4.025, 5.483, 16.956], [4.003, 6.575, 19.037], [5.983, 8.2, 19.095], [5.996, 9.639, 16.949], [4.026, 5.32, 20.996], [4.139, 6.709, 22.89], [5.966, 8.201, 22.832], [5.973, 9.793, 21.094], [7.946, -0.155, 24.832], [7.836, 1.256, 26.966], [1.996, 2.615, 26.84], [2.109, 3.995, 24.71], [7.961, -0.164, 28.815], [7.987, 1.337, 30.697], [1.998, 2.726, 30.782], [1.996, 4.124, 28.912], [7.931, 5.355, 24.862], [-0.002, 6.685, 27.023], [2.054, 8.184, 26.939], [1.991, 9.647, 24.857], [7.957, 5.318, 28.882], [7.879, 6.869, 30.67], [2.008, 8.481, 30.944], [1.998, 9.973, 28.736], [4.015, -0.132, 24.843], [4.134, 1.228, 26.994], [5.967, 2.645, 26.852], [5.862, 3.846, 24.842], [4.02, -0.17, 28.845], [3.997, 1.341, 30.71], [5.992, 2.739, 30.73], [5.992, 4.007, 28.756], [4.031, 5.323, 24.809], [4.004, 6.549, 26.817], [5.954, 8.224, 26.892], [5.974, 9.526, 24.731], [4.026, 5.321, 28.8], [4.107, 6.862, 30.62], [5.991, 8.345, 30.737], [5.987, 9.812, 28.884]]}, "run_times": ["r²SCAN+rVV10 relaxation of a strained layer in VASP, 2 runs (4 to 32 atoms): 121 to 5,876 s each on 16 vCPUs (AMD EPYC).", "r²SCAN and HSE06 levels of a strained layer in VASP, 2 runs (4 to 32 atoms): 413 to 1,518 s each on 16 vCPUs (AMD EPYC).", "r²SCAN levels of a strained layer, without and with spin–orbit coupling, in VASP, 2 runs (4 to 32 atoms): 45 to 601 s each on 16 vCPUs (AMD EPYC).", "r²SCAN relaxation of the superlattice in VASP, 2 runs (128 atoms): 1,772 to 4,483 s each on 60 vCPUs (AMD EPYC)."]}